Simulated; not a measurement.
{"formula": "CsRbSn2Bi2", "space_group": "P3m1", "property": "refractive index and optical absorption", "method": {"name": "r²SCAN with spin–orbit coupling, by independent particles, with the shift that would give HSE06's gap without the coupling, and without excitons, local fields or phonons", "program": "dft", "known_error": "In our tests it missed 15 measured gaps of compounds of Tl, Pb or Bi by 0.4 eV on average, mostly too low, and eight refractive indices were 4% too high."}, "notes": ["Each transition is smeared by 0.1 eV, which limits how well an onset is placed.", "The remaining notes are on the crystal's structure and ground state.", "The ground state's two gaps alone don't show whether spin–orbit coupling has inverted the bands.", "Without spin–orbit coupling, the gap in r²SCAN+rVV10 of a compound of Pb, Bi or Po can be far wider than the real one, as it is in PbTe and Bi₂Te₃."], "caution": "Some of these results are doubtful; see the notes after them.", "structure": {"cell": {"a": 4.553, "c": 13.837}, "sites": [["Cs", "1a", 0, 0, 0], ["Rb", "1b", "1/3", "2/3", 0.4998], ["Sn", "1c", "2/3", "1/3", 0.3062], ["Sn", "1c", "2/3", "1/3", 0.7926], ["Bi", "1a", 0, 0, 0.6884], ["Bi", "1b", "1/3", "2/3", 0.2019]], "relaxed_in": "r²SCAN+rVV10", "starting_structure": "a calculated one from the Open Quantum Materials Database"}, "values": {"refractive_index_at_long_wavelengths": 4.21, "electronic_permittivity": 17.7, "refractive_index_at_589_nm": 3.67, "refractive_index_at_589_nm_by_polarisation": {"across c": 3.95, "along c": 3.13}, "birefringence_at_long_wavelengths": 0.882, "birefringence_at_589_nm": 0.822, "abbe_number": null, "onset_of_direct_absorption_at_1_per_μm_eV": 0.26, "onset_above_band_gap_eV": 0.11, "onset_of_direct_absorption_at_10_per_μm_eV": 1.19, "direct_absorption_at_589_nm_per_μm": 39, "efficiency_of_an_ideal_solar_cell_0.5_μm_thick_by_direct_absorption_percent": 0.5}, "ground_state": {"method": "r²SCAN+rVV10", "program": "dft", "energy_above_hull_meV_per_atom": 6, "magnetic_order": "none"}, "notes_on_the_results": {"notes": ["Every transition is moved up by 0.03 eV, which without the coupling would make the least direct gap 0.30 eV, as in HSE06. The coupling narrows r²SCAN's least direct gap by 0.08 eV, to 0.18 eV, which the shift makes 0.21 eV. It narrows r²SCAN's band gap by 0.05 eV, and the same change turns the 0.20 eV in HSE06 into 0.15 eV.", "The polarisations' onsets lie close together: their spread, from where one reaches 1 per μm to where all do, is 0.04 eV.", "Up to 7 eV, the mean ε₂, smoothed by 0.1 eV, has peaks of 13 at 2.2 eV and 14 at 2.9 eV.", "Light of 589 nm lies above the direct gap, so the index there is the real part of a complex one, which we haven't tested and which can change fast with the wavelength. The mean index doesn't rise from 656 nm to 486, where it is 3.70 and 3.20, so it has no Abbe number.", "Sunlight (AM1.5G) offers 69.0 mA/cm² above the band gap of 0.15 eV, of which a film 500 nm thick on a mirror, with no reflection at its front, absorbs 68.4 by direct transitions. With only the radiative loss of a perfect absorber with that gap, a film's efficiency would be 0.5%.", "Without the coupling, by the same functional and shift, absorption would reach 1 per μm at 0.30 eV, which is 0.10 eV above its band gap of 0.20 eV; at 589 nm the absorption would be 31 per μm and the index 3.98; a film's efficiency would be 1.3%.", "The coupling could be strong enough here to have inverted the bands, which this crystal's symmetry wouldn't show. If it has, this isn't an ordinary insulator's spectrum.", "The onsets share the error of HSE06's gap. In our tests on 27 semiconductors to which it gave under 1 eV, HSE06 missed the measured gap by 0.2 eV on average."]}, "run_times": {"this_property": ["r²SCAN single point, 2 runs (6 atoms): 10 s (50 k-points) and 17 s (192 k-points) on 4 vCPUs (Intel Xeon).", "r²SCAN single point with band energies, 6 runs (6 atoms, 144 k-points): from 17 s (bands at 36 k-points) to 28 s (bands at 70 k-points) on 4 vCPUs (Intel Xeon), summing to 2.2 min.", "HSE06 single point with band energies, 4 runs (6 atoms, 72 k-points): from 17 s (bands at 3 k-points) to 33 s (bands at 15 k-points) on 16 vCPUs (AMD EPYC), summing to 97 s.", "r²SCAN+SOC single point with band energies (6 atoms, 72 k-points, with a search for the band edges over many further k-points): 15 s on 16 vCPUs (Intel Xeon).", "r²SCAN+SOC ground state and band symmetries (6 atoms, 72 k-points): 22 s on 16 vCPUs (AMD EPYC).", "r²SCAN+SOC single point with independent-particle optics (6 atoms, 225 k-points, 6,075-point k-mesh for the optics, 160 bands): 3.1 min on 16 vCPUs (AMD EPYC).", "r²SCAN single point with independent-particle optics (6 atoms, 225 k-points, 6,075-point k-mesh for the optics, 80 bands): 40 s on 16 vCPUs (AMD EPYC).", "r²SCAN single point with independent-particle optics (6 atoms, 144 k-points, 80 bands, k·p interpolation between the k-points): 36 s on 4 vCPUs (Intel Xeon).", "Together these used 1.8 vCPU-hours."]}}